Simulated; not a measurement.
{"formula": "ScNi2", "space_group": "Fd-3m", "property": "relaxed structure and ground state", "method": {"name": "PBEsol", "program": "VASP 6.6.1", "in_general": "The crystal is relaxed with density functional theory in VASP, a plane-wave PAW code, using PBEsol, a GGA functional, with spin. DFT starts from a learned potential's guess (PET-MAD or PET-OMat) where that lies near the starting structure, and from the starting structure too where the guess goes far. A few collinear magnetic orders are tried wherever a moment survives, and the relaxation keeps the starting symmetry unless such an order lowers it. All this is at 0 K, for perfectly ordered crystals, without zero-point energy, spin–orbit coupling, a Hubbard U or long-range dispersion forces. VASP gives the energies, forces and stresses, and our own optimiser moves the atoms and the cell, with the stress corrected for the finite cutoff."}, "values": {"volume_Å3_per_atom": 13.18, "density_g_per_cm3": 6.82, "formation_energy_eV_per_atom": -0.543, "band_gap_eV": 0.0, "magnetic_order": "none"}, "structure": {"origin_choice": 2, "cell": {"a": 6.814}, "sites": [["Sc", "8a", 0.125, 0.125, 0.125], ["Ni", "16d", 0.5, 0.5, 0.5]], "relaxed_in": "PBEsol", "starting_structure": "a measured one from the Crystallography Open Database", "before_relaxation": {"space_group": "Fd-3m", "origin_choice": 2, "cell": {"a": 6.906}, "sites": [["Sc", "8a", 0.125, 0.125, 0.125], ["Ni", "16d", 0.5, 0.5, 0.5]]}}, "measured": ["Measured at an unlisted temperature: a = 6.906 Å (Izvestiya Akademii Nauk SSSR, Metally, page 203, 1984; COD 1522484). The relaxed volume is 3.9% smaller."], "notes_on_the_results": {"notes": ["Relaxed ScNi₂: space group Fd-3m, 6 atoms in the primitive cell, 13.18 Å³ per atom, 6.82 g/cm³", "Neighbours: Sc has 12 Ni at 2.82 Å and 4 Sc at 2.95 Å. Ni has 6 Ni at 2.41 Å and 6 Sc at 2.82 Å [icosahedron].", "Formation energy: −0.543 eV per atom, from hcp Sc (space group P6_3/mmc) and ferromagnetic fcc Ni (space group Fm-3m).", "Magnetism: no moments. No lower state came from starting with parallel spins.", "Band gap (PBEsol): none, so it is a metal. The density of states at the Fermi level, averaged over about 0.1 eV, is 0.66 per eV per atom."]}, "run_times": {"this_calculation": ["VASP, PBEsol single point, 4 runs (6 atoms): from 18 s (7×7×7 k-mesh, light settings) to 36 s (8×8×8 k-mesh) on 16 vCPUs, summing to 1.9 min.", "The learned potential PET-OMat, finite-difference Hessian to precondition DFT's relaxation (6 atoms): 14 s on 4 vCPUs (AMD EPYC).", "VASP, PBEsol relaxation (6 atoms, 6×6×6 k-mesh, 2 steps): 33 s on 16 vCPUs (Intel Xeon).", "VASP, PBEsol single point with band energies (6 atoms, 8×8×8 k-mesh, bands at 68 k-points): 71 s on 16 vCPUs (AMD EPYC).", "Together these used 58 vCPU-minutes."]}}